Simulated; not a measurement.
{"step": "RhH(CO)2* + H* → Rh(CO)2* + H2*", "face": "Rh(111)", "about": "Part of a network of reactions for the thermal atomic layer deposition of Rh on itself. The slab was cut from the crystal at rev-vdW-DF2's lattice (a = 3.811 Å), and is 6.6 Å thick, with its lowest 50% of atoms held. In rev-vdW-DF2's tests of this slab with Cl, CO and an adatom, a finer k-mesh than the energies' moved an energy of adsorption by up to 0.01 eV (0.6%), a wider cell (where the site was the same) by 0.04 eV (2.1%), and more held layers by 0.06 eV (3.0%), where the percentages are of those energies' mean size. The clean slab has no moment in rev-vdW-DF2, but r²SCAN+rVV10 has a magnetic state that is 3 meV an atom lower, which isn't used.", "method": "Plane-wave PAW DFT in our DFT code. rev-vdW-DF2 made the structures and vibrations, from starts that learned potentials proposed, and r²SCAN+rVV10, optB88-vdW and RPBE are single points on those structures. optB88-vdW is close kin to rev-vdW-DF2, so their agreement shows little, and RPBE has no dispersion, so it binds large fragments too weakly. A star marks what is adsorbed. Each fragment is alone in its cell on a clean face, where a film that grows is crowded and rough. Energies are electronic, with no zero-point energy unless they say so. The slab is Rh64, with its lowest 32 atoms held, in a cell of 1.01 nm² by 25 Å, with a dipole correction. Its k-mesh is 2×2 shifted for structures and 3×3 shifted for energies, which are extrapolated from a Gaussian smearing of 0.2 eV. Each energy had a search for lower electronic states. rev-vdW-DF2's also tested for a magnet, and the other methods have spin only where it found one. Wavenumbers are with the slab held still, so by the reduced mass the stretch of a bond to one of its atoms is too low, by up to about half where that atom is much the lighter. Reactants and products are each at their lowest found, and apart, from runs that aren't among those timed here. For a metal complex that any cycle doses, a whole silane, H2, O2, O3 and N2O, that is only among the forms in which it lands from the gas. Atoms count as bonded within 1.22 times the sum of their covalent radii plus 0.1 Å, and hollows of different stacking aren't told apart.", "search": "The learned potential PET-MAD began 36 scans and 80 guesses with the bonds half made, and refined the lowest. Another learned potential climbed from 32 copies of the lowest tops. DFT tried 3 of the lowest paths, and a lower one may exist. Moves between sites and conformers are taken to be faster than the step. One calculator jumped between all these structures, which is the likely cause of any warning on its trajectory's energy.", "known_errors": ["Against 15 barriers of small molecules on Ru, Rh, Ir and NiAl, derived from measurements (three are those of functionals that match molecular beams, one of them RPBE), the mean absolute error was 0.41 eV (46% of the mean size) in rev-vdW-DF2, 0.50 (55%) in r²SCAN+rVV10, 0.35 (39%) in optB88-vdW and 0.16 (18%) in RPBE. On average rev-vdW-DF2 put the 7 from the gas 0.56 eV (77%) too low, the 5 splittings on the surface 0.29 eV (31%) too low and the 3 recombinations 0.28 eV (22%) too high. In rev-vdW-DF2, 29 differences between them of over 0.2 eV (0.87 on average) were 58% off, and 86% had the right sign. So rev-vdW-DF2 missed our pass mark (0.2 eV and 25%, with differences under 50% off and 85% right in sign). RPBE met it. Trends between faces are barely tested. No measured case had a halogen, a precursor or a large ligand, or was on Mo or a silicide.", "In all 26 whole reactions that were checked against tabulated enthalpies (of metal halides, carbonyls and RuO₄), all four methods put the way from the gaseous precursor to the film too far uphill, by a mean 1.6 to 1.9 eV a molecule (47% to 57% of the mean size). Their spread doesn't show this error, and how it's shared among the steps is unknown.", "A random 162 steps were searched again on PET-MAD alone, about three times as hard and from another seed. In rev-vdW-DF2 its top was over 0.1 eV lower (about 14% of a typical barrier) in 24, and that much higher in 11. Only 10 of the lower ones were converged saddles that lead to the products, and those were at most 0.5 eV lower.", "As a test of the program alone, VASP made r²SCAN+rVV10 single points on the same structures for 1099 steps of smaller fragments without spin. Its barriers differed from our DFT code's by a mean 0.004 eV (0.6% of their mean size), and by at most 0.03."], "outcome": "The top is a saddle that was converged on DFT's forces, with a negative curvature along its mode. DFT relaxations from its two sides gave the structures before and after it. Those could stop at 0.05 eV/Å, so either may be a shelf and no true minimum.", "top_above_the_reactants_eV": {"rev-vdW-DF2": 1.14, "r²SCAN+rVV10": 1.36, "optB88-vdW": 1.0, "RPBE": 0.65, "range": "0.71 eV, 68% of their mean size (0.36 eV without RPBE)"}, "reaction_energy_eV": {"rev-vdW-DF2": 0.44, "r²SCAN+rVV10": 0.47, "optB88-vdW": 0.42, "RPBE": 0.4, "range": "0.07 eV, 16% of their mean size (0.05 eV without RPBE)", "signs": "agree"}, "rates": {"about": "By transition-state theory, at kT/h over the highest in free energy of the top and the two sides, with no tunnelling, diffusion or count of equivalent paths. Where two fragments meet, a constant is per site, and is to be multiplied by both coverages. The adsorbate's atoms vibrate harmonically on a rigid slab, with imaginary modes and those under 50 cm⁻¹ raised to that, which understates the entropy of what is loosely bound.", "°C": [200, 300, 400], "forward": {"rev-vdW-DF2_zero_point_change_to_the_top_eV": -0.04, "rev-vdW-DF2_prefactor_over_the_top_at_300_°C_per_s": "1.7e+15", "log10_rate_constant_per_s": {"rev-vdW-DF2": [3.4, 5.6, 7.1], "r²SCAN+rVV10": [1.0, 3.6, 5.5], "optB88-vdW": [4.9, 6.8, 8.2], "RPBE": [8.6, 9.9, 10.8], "range": [7.6, 6.3, 5.3], "range_without_RPBE": [3.9, 3.2, 2.7]}}, "backward": {"rev-vdW-DF2_zero_point_change_to_the_top_eV": -0.04, "rev-vdW-DF2_prefactor_over_the_top_at_300_°C_per_s": "1.9e+14", "log10_rate_constant_per_s": {"rev-vdW-DF2": [7.2, 8.5, 9.5], "r²SCAN+rVV10": [5.2, 6.8, 8.0], "optB88-vdW": [8.5, 9.6, 10.4], "RPBE": [12.0, 12.5, 12.8], "range": [6.8, 5.7, 4.8], "range_without_RPBE": [3.3, 2.8, 2.4]}}}, "in_rev-vdW-DF2": {"apart": {"RhH(CO)2*": "Rh to 3 Rh; C to 3 Rh; C to 1 Rh; H to 1 Rh", "H*": "H to 3 Rh", "Rh(CO)2*": "Rh to 3 Rh; C to 1 Rh; C to 3 Rh", "H2*": "H to 1 Rh (×2)"}, "along_the_path": {"before": {"eV_against_the_top_on_the_structures_mesh": -0.48, "parting_Rh1–H6_Å": 1.75, "forming_H6–H7_Å": 2.35, "bonded": "Rh to 4 Rh; H to 1 Rh; H to 3 Rh"}, "top": {"eV_against_the_top_on_the_structures_mesh": 0.0, "parting_Rh1–H6_Å": 2.37, "forming_H6–H7_Å": 1.06, "bonded": "Rh to 3 Rh; H to 1 Rh (×2)"}, "after": {"eV_against_the_top_on_the_structures_mesh": 0.0, "parting_Rh1–H6_Å": 2.63, "forming_H6–H7_Å": 0.97, "bonded": "Rh to 3 Rh; H to 1 Rh (×2)"}}, "at_the_top": {"bonds_to_the_slab_Å": {"Rh1–Rh(s)": [2.58, 2.58, 2.71], "H6–Rh(s)": [1.66], "H7–Rh(s)": [1.63]}, "own_bonds_Å": {"Rh1–C2": 1.88, "C2–O3": 1.15, "Rh1–C4": 1.88, "C4–O5": 1.15}, "bader_charge_e": 0.03, "bader_charges_e": {"Rh1": 0.29, "C2": 0.97, "O3": -1.1, "C4": 0.97, "O5": -1.1, "H6": 0.0, "H7": -0.0}, "work_function_eV": {"clean": 5.43, "with_it": 5.53}, "d_band_centre_of_the_bonded_atoms_when_clean_eV": -1.77, "largest_move_of_a_slab_atom_Å": 0.2, "wavenumbers_cm-1": "260i 30 32 38 68 78 80 158 228 285 321 354 361 407 445 450 490 1713 1937 1974 2021", "structure_Å": "Rh1 0.00 0.00 2.10; C2 -0.29 1.47 3.24; O3 -0.41 2.39 3.92; C4 1.12 -1.00 3.23; O5 1.84 -1.58 3.92; H6 -2.03 -1.18 1.76; H7 -2.98 -1.65 1.75; Rh(s) 0.21 -1.49 0.01; Rh(s) -1.18 0.91 0.00; Rh(s) 1.52 0.87 0.04; Rh(s) -2.52 -1.46 0.20"}}, "notes_on_the_results": {"doubts": ["RhH(CO)2* has a ligand that touches its Rh only by another atom than the usual C, which is 2.62 Å away.", "Rh(CO)2* has a ligand that touches its Rh only by another atom than the usual C, which is 2.59 Å away."]}, "run_times": ["a search for a fragment's poses with the learned potential PET-MAD (70 atoms): 773 s on 16 vCPUs (AMD EPYC).", "a search for a step's saddles with the learned potential PET-MAD (71 atoms): 2,841 s on 16 vCPUs (AMD EPYC).", "rev-vdW-DF2 search for a saddle and its ends in our DFT code, with the learned potential PET-MAD choosing the steps, 2 runs (71 atoms): 681 to 4,456 s each on 16 vCPUs (AMD EPYC).", "rev-vdW-DF2 relaxation of a slab in our DFT code (64 atoms): 27 s on 16 vCPUs (AMD EPYC).", "rev-vdW-DF2 single point on a slab in our DFT code, with a search for lower electronic states, 3 runs (64 to 71 atoms): 18 to 309 s each on 16 vCPUs (AMD EPYC).", "r²SCAN+rVV10 single point on a slab in our DFT code, with a search for lower electronic states, 2 runs (64 to 71 atoms): 101 to 497 s each on 16 vCPUs (AMD EPYC, Intel Xeon).", "optB88-vdW single point on a slab in our DFT code, with a search for lower electronic states, 2 runs (64 to 71 atoms): 40 to 43 s each on 16 vCPUs (AMD EPYC).", "RPBE single point on a slab in our DFT code, with a search for lower electronic states, 2 runs (64 to 71 atoms): 29 to 59 s each on 16 vCPUs (AMD EPYC, Intel Xeon).", "searches for saddles and their ends with a learned potential, and not DFT (71 atoms): 18 s on one shared H100.", "rev-vdW-DF2 relaxation of a held top in our DFT code, with the learned potential PET-MAD choosing the steps (71 atoms): 313 s on 16 vCPUs (Intel Xeon).", "rev-vdW-DF2 force constants of an adsorbate by finite differences in our DFT code, 2 runs (71 atoms): 518 to 1,152 s each on 16 vCPUs (Intel Xeon)."]}